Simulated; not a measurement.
{"formula": "Cu2CoBr4", "space_group": "I-42m", "property": "magnetic ground state among collinear orders", "method": {"name": "r²SCAN+U+rVV10 (U = 2.3 eV on Co)", "program": "dft", "known_error": "On oxides and halides with a U in our tests, it told rightly whether a magnet has a net moment or is an antiferromagnet in 158 of 184, missed measured ordered moments by 0.3 μB on average, and gave an order to 10 of 11 that really have none. Its competing phases and elements may have used any of our builds. Put on one zero, their energies agreed within 0.13 meV per atom in nine of ten, but about one magnetic run in fifty ended in another state."}, "notes": ["The moments are spins alone, and a site's is that within a sphere whose radius is about 0.4 of its atom's shortest bond.", "r²SCAN binds monovalent Cu in halides too weakly against divalent Cu and the metal, by 0.3 to 0.5 eV for each Cu atom in our tests against measurement. So it makes the real CuCl, CuBr and CuI unstable, and halides with less Cu too stable.", "In our tests on five chlorides and bromides, the gap in r²SCAN with a U was up to 1.5 eV too narrow."], "caution": "Some of these results are doubtful; see the notes after them.", "structure": {"cell": {"a": 5.599, "c": 10.886}, "sites": [["Cu", "4d", 0, 0.5, 0.25], ["Co", "2a", 0, 0, 0], ["Br", "8i", 0.257, 0.257, 0.1209]], "relaxed_in": "r²SCAN+U+rVV10 (U = 2.3 eV on Co)", "starting_structure": "a calculated one, made by putting other elements into a structure from the Materials Project or the Crystallography Open Database and relaxing it with the learned potential PET-OMat"}, "values": {"magnetic_order": "antiferromagnetic", "kind_of_order_is_decided_in_this_method": true, "net_moment_μB_per_formula_unit": 0.0, "site_moments_μB": {"Co": [2.55, -2.55], "Br": [0.04, -0.04]}, "list_of_orders": [{"order": "the ground state's order (spins opposed in half of the Co–Co pairs at 5.60 Å and half at 6.73 Å)", "energy_meV_per_magnetic_atom": -2.1}, {"order": "spins opposed in none of the Co–Co pairs at 5.60 Å and all at 6.73 Å", "energy_meV_per_magnetic_atom": -1.8}, {"order": "spins opposed in all of the Co–Co pairs at 5.60 Å and half at 6.73 Å", "energy_meV_per_magnetic_atom": -1.0}, {"order": "parallel spins", "energy_meV_per_magnetic_atom": 0}]}, "ground_state": {"method": "r²SCAN+U+rVV10", "program": "dft", "energy_above_hull_meV_per_atom": 34}, "notes_on_the_results": {"notes": ["By their coarse meshes of k-points, the list's energies can be several meV off.", "Spins are opposed in half of the Co–Co pairs at 5.60 Å and in half at 6.73 Å. The spins form alternating (101) layers, 5.0 Å apart.", "This is the lowest state found from five collinear starts. The list's distances and energies, per Co, are from rougher runs with fewer k-points, on the structure relaxed from parallel spins. With the full k-points, and relaxed only where that promised a gain, this state lies 2.1 meV per Co below parallel spins. Relaxing this order promised next to no gain, so its structure is the one to which the parallel start relaxed. The list leaves out the state without moments, which lies at +3110.", "The electrons with a U may settle in several states, and this is the lowest that a search found in this cell."]}}